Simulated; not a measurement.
{"formula": "InSnF6", "space_group": "Fm-3m", "property": "Mössbauer parameters", "of": {"nucleus": "119Sn"}, "method": {"name": "r²SCAN", "program": "dft", "known_error": "In our tests its isomer shifts missed 27 measured ones by 0.12 mm/s on average, and its splittings were typically a quarter off, and too large for tin(II)."}, "notes": ["The parameters are for atoms at rest. Velocities are for the γ ray of 23.87 keV.", "The isomer shift is against CaSnO₃ or SnO₂, from the density at the nucleus by a straight line that is fitted to the measured shifts of 27 sites. How well it ranks similar crystals hasn't been tested.", "The values leave out spin–orbit coupling."], "caution": "The crystal's structure or ground state is in some doubt; see the notes after the results.", "values": {"sites": {"Sn": {"isomer_shift_mm_per_s": 1.7, "quadrupole_splitting_mm_per_s": 0}}}, "structure": {"cell": {"a": 8.394}, "sites": [["In", "4a", 0, 0, 0], ["Sn", "4b", 0.5, 0.5, 0.5], ["F", "24e", 0.2512, 0, 0]], "relaxed_in": "r²SCAN", "starting_structure": "a calculated one from the Alexandria database"}, "ground_state": {"method": "r²SCAN", "program": "dft", "energy_above_hull_meV_per_atom": 123, "magnetic_order": "none"}, "notes_on_the_results": {"notes": ["By Löwdin's projections, Sn's valence shell holds 1.16 s and 1.07 p electrons. These counts move charge from anions to cations, so they compare only between sites with like neighbours, and to about 0.03 electron. In a few test crystals an s electron was worth about +3.6 mm/s of shift, and a p electron −0.4.", "The remaining notes are on the crystal's structure and ground state.", "In our runs, under 1% of the halogen-rich crystals that began from a measured structure were metals without moments. So the real crystal may distort, split its valences or take moments, and have a gap, though HSE06 seldom opened one in such a metal's own structure."]}, "run_times": {"this_property": ["r²SCAN single point with electric field gradients, 2 runs (8 atoms): 10 s (11×11×11 k-mesh) and 13 s (14×14×14 k-mesh) on 4 vCPUs.", "r²SCAN single point (8 atoms, 9×9×9 k-mesh): 7 s on 4 vCPUs (AMD EPYC).", "Together these used 2.0 vCPU-minutes."]}}